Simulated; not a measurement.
{"formula": "Sn5Se4S", "space_group": "I4/mmm", "property": "relaxed structure and formation energy", "method": {"name": "r²SCAN+rVV10", "program": "our DFT code"}, "notes": ["A learned potential took the relaxation's first steps, and DFT finished it. No distortion of lower symmetry was looked for, except any that an order of spins or orbitals brings, so the crystal may be unstable against one.", "The values with spin–orbit coupling rest on a further run, with no atom moved. All the others leave it out. In our tests on six compounds, our DFT code and VASP differed by 0.01 eV per atom on average in the coupling's effect on the formation energy.", "The hull is built from a list of measured and predicted phases of these elements, in the same method. Most of those were relaxed by a learned potential and then loosely by DFT, which in a few left the potential's cell as it was.", "A label such as Sn1 counts that element's sites, in the structure's order.", "The formation energy is relative to grey Sn, trigonal Se and orthorhombic S₈.", "Its two gaps alone don't show whether spin–orbit coupling has inverted the bands."], "caution": "Some of these results are doubtful; see the notes after them.", "structure": {"cell": {"a": 4.206, "c": 29.715}, "sites": [["Sn", "2a", 0, 0, 0], ["Sn", "4e", 0, 0, 0.2003], ["Sn", "4e", 0, 0, 0.4028], ["Se", "4e", 0, 0, 0.0994], ["Se", "4e", 0, 0, 0.3006], ["S", "2b", 0, 0, 0.5]], "relaxed_in": "r²SCAN+rVV10", "before_relaxation": {"source": "a calculated one from the Alexandria database", "space_group": "I4/mmm", "cell": {"a": 4.253, "c": 30.075}, "sites": [["Sn", "2a", 0, 0, 0], ["Sn", "4e", 0, 0, 0.2003], ["Sn", "4e", 0, 0, 0.403], ["Se", "4e", 0, 0, 0.0993], ["Se", "4e", 0, 0, 0.3006], ["S", "2b", 0, 0, 0.5]]}}, "values": {"formation_energy_eV_per_atom": -0.429, "energy_above_hull_meV_per_atom": 58, "cohesive_energy_eV_per_atom": 3.55, "band_gap_eV": 0.0, "states_at_fermi_level_per_eV_per_atom": 0.013, "unenhanced_sommerfeld_coefficient_mJ_per_K2_per_mol_of_atoms": 0.03, "density_g_per_cm3": 5.95, "volume_Å3_per_atom": 26.28, "magnetic_order": "none", "formation_energy_with_spin_orbit_eV_per_atom": -0.419, "band_gap_with_spin_orbit_eV": 0.15, "dimensions_of_bonding": 3, "is_polar": false, "nearest_neighbours_Å": {"Sn–S": 2.89, "Sn–Se": 2.95}, "neighbours": {"Sn1": "2 Se at 2.95 Å and 4 S at 2.97 Å [SnSe₂S₄ octahedron]", "Sn2": "6 Se (4 at 2.97, 1 at 2.98 and 1 at 3.00 Å) [SnSe₆ octahedron]", "Sn3": "1 S at 2.89 Å and 5 Se (4 at 2.97 and 1 at 3.04 Å) [SnSSe₅ octahedron]", "Se1": "6 Sn (1 at 2.95, 4 at 2.97 and 1 at 3.00 Å)", "Se2": "6 Sn (4 at 2.97, 1 at 2.98 and 1 at 3.04 Å)", "S": "6 Sn (2 at 2.89 and 4 at 2.97 Å)"}, "lowest_mixture_of_other_formulas": [{"formula": "SnSe", "space_group": "Pnma", "share_of_atoms": 0.8, "formation_energy_eV_per_atom": -0.478, "structure_is_from": "the Materials Project"}, {"formula": "SnS", "space_group": "Pnma", "share_of_atoms": 0.2, "formation_energy_eV_per_atom": -0.522, "structure_is_from": "the Materials Project"}], "energy_above_that_mixture_meV_per_atom": 58}, "notes_on_the_results": {"notes": ["The states at the Fermi level are averaged over about 0.1 eV. The mesh of k-points doesn't resolve so few, so they and the Sommerfeld coefficient are only rough.", "Through its 2 Se and 4 S, Sn1 shares edges with 12 Sn, and corners with 6 Sn (Sn–S/Se–Sn 180°). Through its 6 Se, Sn2 shares edges with 12 Sn, and corners with 6 Sn (Sn–Se–Sn 179 to 180°). Through its 5 Se and 1 S, Sn3 shares edges with 12 Sn, and corners with 6 Sn (Sn–S/Se–Sn 178 to 180°).", "Another structure of this formula, one from Alexandria in space group C2/m, lies 3 meV per atom below the crystal, which counts as a tie, and has nearly the same volume.", "No moments survive from a start with parallel spins.", "Any gap is under 0.05 eV, as the valence and conduction bands touch or nearly do. They are at most 0.01 eV apart.", "Its bands, in r²SCAN+rVV10, touch or overlap only slightly, and that functional can close a real gap."], "on_the_method": {"known_error": "On compounds with a large volume per atom in our tests, it missed measured formation enthalpies by 0.06 eV per atom and volumes by 1.7% on average. Its competing phases and elements may have used any of our builds. Put on one zero, their energies agreed within 0.13 meV per atom in nine of ten, but about one magnetic run in fifty ended in another state."}}, "run_times": {"relaxation_and_ground_state": ["The learned potential PET-MAD, first guess at the structure, which DFT may not use (10 atoms): 17 s on 4 vCPUs (AMD EPYC).", "Our DFT code, r²SCAN+rVV10 single point, 2 runs (10 atoms): 13 s (49 k-points, spin-polarised) and 15 s (243 k-points) on 4 vCPUs (AMD EPYC).", "Our DFT code, r²SCAN+rVV10 relaxation (10 atoms, 81 k-points, 6 steps): 20 s on 4 vCPUs (AMD EPYC).", "Our DFT code, r²SCAN+rVV10 single point with band energies, 4 runs (10 atoms, 128 k-points): from 9 s (bands at 51 k-points) to 19 s (bands at 296 k-points) on 16 vCPUs (AMD EPYC), summing to 49 s.", "Our DFT code, r²SCAN+rVV10 single point with band energies, 3 runs (10 atoms, 128 k-points): from 12 s (bands at 12 k-points) to 18 s (bands at 30 k-points) on 4 vCPUs (AMD EPYC), summing to 47 s.", "Our DFT code, r²SCAN+rVV10 single point with density of states (10 atoms, 81 k-points, 648-point k-mesh for the density of states): 11 s on 16 vCPUs (AMD EPYC).", "Our DFT code, r²SCAN+rVV10+SOC single point with density of states (10 atoms, 81 k-points, 648-point k-mesh for the density of states): 21 s on 16 vCPUs (AMD EPYC).", "Our DFT code, r²SCAN+rVV10+SOC single point with band energies, 2 runs (10 atoms, 81 k-points): 12 s (bands at 12 k-points) and 62 s (with a search for the band edges over many further k-points) on 16 vCPUs (AMD EPYC).", "Together these used 49 vCPU-minutes."]}}